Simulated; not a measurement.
{"formula": "Sr4BiNTe", "space_group": "I4mm", "property": "spin–orbit splittings at the band edges", "method": {"name": "r²SCAN with spin–orbit coupling", "program": "dft", "known_error": "In our tests on 11 semiconductors with no atom heavier than tellurium, r²SCAN's split-off energies were typically 5% under the measured ones (in Carrier and Wei, arXiv:cond-mat/0403409), while its gaps are usually too narrow, and its spin splittings have had only one test against measurement (Sakano et al., arXiv:1205.3005)."}, "notes": ["The bands, and so the gap, were made self-consistent with spin–orbit coupling, with no atom moved.", "Coordinates of k are in the reciprocal axes of the conventional cell.", "The remaining notes are on the crystal's structure and ground state.", "Without spin–orbit coupling, the gap in r²SCAN+rVV10 of a compound of Pb, Bi or Po can be far wider than the real one, as it is in PbTe and Bi₂Te₃.", "With spin–orbit coupling a gap in r²SCAN+rVV10 is usually too narrow, so it needn't be nearer the real one than the gap without."], "structure": {"cell": {"a": 5.073, "c": 17.073}, "sites": [["Sr", "2a", 0, 0, 0], ["Sr", "2a", 0, 0, 0.3198], ["Sr", "4b", 0, 0.5, 0.1603], ["Bi", "2a", 0, 0, 0.8003], ["N", "2a", 0, 0, 0.1457], ["Te", "2a", 0, 0, 0.5173]], "relaxed_in": "r²SCAN+rVV10", "starting_structure": "a calculated one, made by putting other elements into a structure from the Materials Project or the Crystallography Open Database and relaxing it with the learned potential PET-OMat"}, "values": {"r²SCAN_gap_without_the_coupling_eV": 0.95, "r²SCAN_gap_with_the_coupling_eV": 0.72, "valence_top_at": "Γ", "conduction_bottom_at": "zone-boundary point k = (0, 0, 1)", "valence_spin_splitting_meV": 0, "valence_spin_splitting_coefficient_α_eV_Å": "under 0.05", "conduction_spin_splitting_meV": 0, "conduction_spin_splitting_coefficient_α_eV_Å": "under 0.05"}, "ground_state": {"method": "r²SCAN+rVV10", "program": "dft", "energy_above_hull_meV_per_atom": 31, "magnetic_order": "none"}, "notes_on_the_results": {"notes": ["Without the coupling, neither edge is a threefold level that lies clear of the other bands, so no split-off energy is given.", "Spins at the valence edge: the band's two branches lie within 1 meV of each other. Near Γ they have no splitting that is linear in k, or one with a coefficient under 0.05 eV Å. The fit gives about 0.008, which is too small to be resolved here.", "Spins at the conduction edge: the band's two branches lie within 1 meV of each other. Near the zone-boundary point k = (0, 0, 1) they have no splitting that is linear in k, or one with a coefficient under 0.05 eV Å. The fit gives about 0.019, which is too small to be resolved here."]}, "run_times": {"this_property": ["r²SCAN single point, 2 runs (7 atoms): 10 s (75 k-points) and 14 s (243 k-points) on 4 vCPUs (AMD EPYC).", "r²SCAN single point with band energies, 2 runs (7 atoms, 75 k-points): 10 s (bands at 13 k-points) and 24 s (bands at 50 k-points) on 4 vCPUs (AMD EPYC).", "r²SCAN+SOC single point with band energies (7 atoms, 75 k-points, with a search for the band edges over many further k-points): 28 s on 16 vCPUs (AMD EPYC).", "Together these used 11 vCPU-minutes."]}}